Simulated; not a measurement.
{"formula": "K2Mg3O4", "space_group": "C2/c", "property": "spin–orbit splittings at the band edges", "method": {"name": "r²SCAN with spin–orbit coupling", "program": "dft", "known_error": "In our tests on 11 semiconductors with no atom heavier than tellurium, r²SCAN's split-off energies were typically 5% under the measured ones (in Carrier and Wei, arXiv:cond-mat/0403409), while its gaps are usually too narrow, and its spin splittings have had only one test against measurement (Sakano et al., arXiv:1205.3005)."}, "notes": ["The bands, and so the gap, were made self-consistent with spin–orbit coupling, with no atom moved.", "The crystal has an inversion, which with time reversal keeps every level twofold, so no band's spins are split.", "Coordinates of k are in the reciprocal axes of the conventional cell.", "The remaining notes are on the crystal's structure and ground state.", "The gap in r²SCAN is typically 20 to 30% too narrow, by our tests."], "values": {"r²SCAN_gap_without_the_coupling_eV": 3.66, "r²SCAN_gap_with_the_coupling_eV": 3.66, "valence_top_at": "near k = (0.83, 0, −0.17)", "conduction_bottom_at": "Γ", "valence_spin_splitting_meV": 0, "valence_spin_splitting_coefficient_α_eV_Å": 0, "conduction_spin_splitting_meV": 0, "conduction_spin_splitting_coefficient_α_eV_Å": 0}, "structure": {"cell": {"a": 14.974, "b": 6.401, "c": 5.675, "beta": 102.76}, "sites": [["K", "8f", 0.1165, 0.1188, 0.4915], ["Mg", "4e", 0, 0.5149, 0.25], ["Mg", "8f", 0.1943, 0.3781, 0.0914], ["O", "8f", 0.0621, 0.3307, 0.0465], ["O", "8f", 0.2368, 0.3772, 0.785]], "relaxed_in": "r²SCAN", "starting_structure": "a guess, made by putting other elements into another crystal's structure, and relaxing or resizing it with learned potentials"}, "ground_state": {"method": "r²SCAN", "program": "dft", "energy_above_hull_meV_per_atom": 40, "magnetic_order": "none"}, "notes_on_the_results": {"notes": ["Without the coupling, neither edge is a threefold level that lies clear of the other bands, so no split-off energy is given."]}, "run_times": {"this_property": ["r²SCAN+SOC single point with band energies (18 atoms, 48 k-points, with a search for the band edges over many further k-points): 22 s on 16 vCPUs (Intel Xeon)."]}}